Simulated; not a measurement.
{"formula": "La3Pd2Cu", "space_group": "P4/mmm", "property": "orbital make-up of the electronic states", "method": {"name": "r²SCAN, with Löwdin's projections of the states", "program": "our DFT code", "known_error": "In our tests on 61 crystals, our DFT code and VASP agreed within 0.05 eV on a centre and 1 point on a share nine times in ten, but another choice of orbitals often changes a share by 10 to 60% of itself, and typically moves a centre by 0.1 eV, or by 0.3 for an early metal's d and 0.7 for a metal's p."}, "notes": ["Our DFT code projects the states on free atoms' orbitals, made orthogonal by Löwdin's method, and our own script averages over energy, so counts and shares are approximate.", "A shell's centre is the mean energy of the middle 80% of its filled states, over all its element's atoms, and its marks are the means around their 10% and 90% points. Its count includes its share of the bonds, so a formally empty shell has one too.", "Energies are from the Fermi level, and states are counted down to −12 eV, or −17 for La 5d. A shell may have gaps between its marks, so its centre is a mean and needn't be a level. Weight in a distant band can pull a mark far out, and the centre too.", "Densities of states are of both spins, and are converged to about 5%, except beside narrow peaks and in dips. Those at the Fermi level are averaged over about 0.1 eV, so beside a steep edge they take in its tail.", "The rest of the states lies in shells that aren't named, such as most elements' outer s, or in no orbital, as between the atoms. Most metals' empty p shells aren't projected on, so their neighbours' counts and shares take in part of that weight.", "The d shell of La is wide enough to take in part of the neighbours' states, so its weight in the filled states and at the Fermi level can be too high.", "The f shell of La is empty in the free atom, so its count is mixed in from other states, and its weight in the filled states and at the Fermi level depends much on the projection."], "caution": "The crystal's structure or ground state is in some doubt; see the notes after the results.", "structure": {"cell": {"a": 3.672, "c": 10.924}, "sites": [["La", "1a", 0, 0, 0], ["La", "2g", 0, 0, 0.3352], ["Pd", "2h", 0.5, 0.5, 0.1677], ["Cu", "1d", 0.5, 0.5, 0.5]], "relaxed_in": "r²SCAN", "starting_structure": "a calculated one from the Alexandria database"}, "values": {"filled_shells": {"La 5d": {"electrons_per_atom": 2.2, "centre_eV": -2.17, "lower_mark_eV": -4.0, "upper_mark_eV": -0.2}, "La 4f": {"electrons_per_atom": 0.2, "centre_eV": -1.93, "lower_mark_eV": -3.7, "upper_mark_eV": -0.2}, "Pd 4d": {"electrons_per_atom": 9.2, "centre_eV": -3.27, "lower_mark_eV": -3.9, "upper_mark_eV": -2.4}, "Cu 3d": {"electrons_per_atom": 9.7, "centre_eV": -3.07, "lower_mark_eV": -3.4, "upper_mark_eV": -2.6}}, "states_at_the_fermi_level_per_eV_per_atom": 0.73, "mean_states_per_eV_per_atom_in_ranges_from_the_fermi_level": {"−1.5 to 0 eV": 0.45, "−0.3 to 0 eV": 0.8, "0 to 0.3 eV": 0.91, "0 to 1.5 eV": 1.13}, "shares_at_the_fermi_level_percent": {"La 5d": 62, "Pd 4d": 8, "La 4f": 7, "Cu 3d": 3, "the rest": 21}, "states_at_the_fermi_level_per_eV_per_atom_of_its_element": {"La 5d": 0.9, "La 4f": 0.11, "Pd 4d": 0.17, "Cu 3d": 0.12}}, "ground_state": {"method": "r²SCAN", "program": "our DFT code", "energy_above_hull_meV_per_atom": 72, "magnetic_order": "none"}, "notes_on_the_results": {"notes": ["Within 1.5 eV of the Fermi level the density of states, per eV and atom and averaged over about 0.1 eV, is highest (1.75) at the upper end of that range. Within 1.5 eV of the Fermi level it is lowest (0.15) at −1.30 eV.", "The remaining notes are on the crystal's structure and ground state.", "Another structure of this formula, one built by analogy with a form of Dy₃NiPd₂, in space group P2_1/m, lies 62 meV per atom below the crystal."]}, "run_times": {"this_property": ["Our DFT code, r²SCAN single point with density of states (6 atoms, 400 k-points, 1,944-point k-mesh for the density of states): 69 s on 4 vCPUs (Intel Xeon)."]}}